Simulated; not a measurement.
{"film": "Ru", "face": "Ru(0001)", "precursor": "[RuCl2(CO)3]2", "co_reactants": ["O2", "NH3"], "about": "A calculated cycle of thermal atomic layer deposition (ALD), in growth on one face of the film itself, so it says nothing of nucleation on another material. Its values are calculated, and use a measurement only where they say so. The precursor and the process may never have been tried, and volatility wasn't calculated. * marks an adsorbed species, (g) a gas and (s) a solid. Formulas show which atoms are joined, and no multiple bonds.", "caveat": "In rev-vdW-DF2's tests of this slab with Cl, CO and an adatom, a finer k-mesh than the energies' moved an energy of adsorption by up to 0.01 eV (0.5%), a wider cell (where the site was the same) by 0.01 eV (0.6%), and more held layers by 0.07 eV (3.3%), where the percentages are of those energies' mean size.", "series": ["Thermal ALD on Ru(0001) with O2 and then NH3, in which the metal's precursor changes", "Thermal ALD on Ru(0001) from [RuCl2(CO)3]2, in which the co-reactant changes", "Thermal ALD from [RuCl2(CO)3]2 and O2 and then NH3, in which the film or its face changes"], "conditions": "[RuCl2(CO)3]2 at 10 Pa for 2 s, then O2 at 100 Pa for 10 s, then NH3 at 100 Pa for 10 s, each followed by 5 s in vacuum. Single RuCl2(CO)3 units are in equilibrium with larger molecules, which are taken to land as such units with no barrier.", "method": {"slab": "The slab was cut from the crystal at rev-vdW-DF2's lattice (a = 2.711, c = 4.276 Å), and is 6.4 Å thick, with its lowest 50% of atoms held.", "dft": "Plane-wave PAW DFT in our DFT code. Each adsorbed fragment and each step was calculated alone on a slab about 11 to 14 Å wide. Learned potentials proposed poses and paths, and rev-vdW-DF2 gave the structures and the adsorbates' harmonic vibrations. r²SCAN+rVV10, optB88-vdW and RPBE are single points on those. optB88-vdW is close kin to rev-vdW-DF2, so their agreement shows little. RPBE has no dispersion, and can leave a molecule unbound on those structures, which acts as a false barrier to its landing, so its kinetics means little for bulky precursors.", "network": "The steps were listed by rule: the loss of each ligand, the scissions of small fragments, chosen transfers of H and of ligands, and the ways to volatile products. A step outside that list may be faster. A metal complex or silane that any of our cycles doses is taken only in the pose in which it lands, even where a step makes it on the face. Some have a form that is lower by 0.2 to about 2 eV, so such a step can be far too slow. No step here joins C* to C2*, which can matter. ", "rates": "Harmonic transition-state theory, on the adsorbates' own modes less a saddle's lowest, with those under 50 cm⁻¹ raised to that, and ideal gases with their full entropy. There's no tunnelling, and equivalent paths count once. Diffusion and a molecule's landing in its adsorbed state are assumed to have no barrier. An atom joins or leaves a solid, with no barrier, as a bare adatom. On a flat face a lone one usually lies well above the solid, so the last ligand may leave more easily at a real step or island. A metal atom can also do so with one of the face's O, as at a kink, and in a further run with one halogen. Either can give etching, which may or may not be real. Where DFT's layers of a compound film's own elements, or of Al or Zn, gather into islands, atoms also pass straight between those and the solids, which can speed etching as well as growth, though a step's values are a lone adatom's. Other atoms first have to leave theirs.", "simulation": "Our own mean-field rate equations, with 15 sites a nm² and nothing fitted to measurements, ran from the clean face for up to 100 cycles. Residues can go on building up for thousands, so even a growth that isn't marked as still changing may later fall, or stop. By-products never return, one with a metal, Si or B but no C or H leaves no faster than its vapour pressure in that functional allows (where it isn't also a reactant, and the calculated solids and 100 Pa of O2 can make it up; RPBE's is often many powers of ten above the others', and can give false etching), and the face keeps its structure. In a cycle, residues stay on top and block the face, and a solid that their chemical potentials favour is only noted. The precursor was also run by itself, on the steps that all its cycles on this face share, and once more with its metal's carbides, nitrides, oxides and phosphides free to grow and one atomic layer of the film within reach. Any carbon of its own can also become graphite, with no barrier, in a third such run, and in no other. In those three its own O, and its N except on a nitride, are crowded as its other fragments are. No other solid has a surface of its own, so the model can miss the growth of an oxide that ends a real window. The cycles ended sooner only where they repeated exactly, or were very slow to integrate. Any others are marked as still changing if their deposit varied by over 5% plus 0.005 atoms a nm² in the last 30, unless they swing. A swing's mean can depend on the time steps. Bare foreign adatoms that are under 1e-20 a site name no solid, unless the face also holds islands of them, or bare carbon chains. A gas whose solids weren't calculated is assumed to have another halide's vapour pressure: RuCl3 takes RuI3's. In rev-vdW-DF2 at 300 °C, 37 pairs of one metal's like chlorides, bromides and iodides, of which at least one was under 100 Pa, differed by a mean 0.8 powers of ten (6% of the free energy of vaporisation), and Mo's and Rh's fluorides by up to 4.", "crowding": "A fragment's binding weakens as in DFT's layers of it, or of one with the same two or more atoms other than H, and steeply beyond the densest, which a small cell can make too sharp for a large ligand. Any other, and NH3, is raised by the layer's spreading pressure times its van der Waals footprint, and if it's volatile by at most its binding. Any attraction in DFT's layers is left out, unless single atoms gather into islands. A gas with a calculated vapour pressure counts as volatile above 1e-4 Pa, a sharp switch that can itself start or stop the growth. Only this cycle's own layers lend their curves, so another cycle on this face may crowd the same fragment differently. A molecule that may lie on top of the layer takes almost no room, so one that evaporates slowly can pile up past a layer. A metal complex's saddle is raised as its reactants are, and any other by the mean of its two sides. There are no hydrogen bonds between unlike species, so NH3 and H2O are hindered too much. In 5678 of our rev-vdW-DF2 calculations of a fragment or a saddle in a layer of another, made after this rule was chosen, the mean rise was 0.52 eV, and 0.80 eV by this rule, whose mean error was 0.50 eV (77% of the rises' mean size). 40% of those layers were of O, CO, Cl or F, and 75% on pure metals. A full layer can jam, since a step's products need their whole size in it, which can give a false lack of growth. Growth can be very sensitive to those sizes: making one residue 7% smaller cut one cycle's a hundredfold, and giving fragments that differ only in H their own sizes, in place of one, moved some onsets by over 200 K, in several functionals alike. The model also assumes that H crowds only H, that bare metal atoms crowd only each other, that a co-reactant's own O, N, halogen, Si, B, Al or Zn species crowd only each other (but for O beside a halide or oxide precursor), and that all the rest crowd each other. In DFT's layers those groups do crowd each other. The assumption stands in for a real layer's defects and for reactions on top of it, so the groups' amounts can add up to more than a real face holds. One further run has a single group."}, "checks_against_measurements": ["This model missed our pass mark against published processes (70% of each outcome right, and temperatures within 50 K, better than guessing their median and 75% in order). So did an earlier version, whose cases guided its changes. It ran at its own doses, on flat faces, and is fitted to no case, but wasn't built blind to any. Growth counted, self-limited or not, at any temperature that the paper tried, unless one foreign solid stayed favoured. The figures are rev-vdW-DF2's. Its new cases are too few for a pass. Of 6 processes that grew the metal, it grew it in 3, but all of those are just old cases with one more dose. In 6 that grew an oxide or a nitride, it grew no metal, but nothing else either. For 7 precursors, its temperatures of decomposition were a mean 219 K from the published ones (42% of the absolute temperature; +162 K with its sign), or 120 K (23%; +40 K) if their carbon can become graphite, against 85 K for guessing their median. Many of the published ones are only upper bounds, and one is disputed. On the old cases, which are no test of the changes, it grew the metal in 19 of the 24 that did (RPBE in 4, and rev-vdW-DF2 in 2 if every adsorbate crowds every other), and wrongly in 3 of the 11 that didn't. It was off by 78 K (16%; +58 K) in 18 lowest reported temperatures of growth, against 47 K for guessing, and by 267 K (50%; +255 K) in 8 of decomposition, or 126 K (24%; +37 K) with graphite, against 86 K. Temperatures outside 50 to 650 °C count as those ends, and without graphite 9 of the 15 precursors didn't decompose below 650 °C. Most of the processes that grew the metal burn the ligands of Ru, Rh or Ir, and none confirms the model's growth from a chloride, or of a silicide or an aluminide.", "Against the tabulated enthalpies of 26 whole reactions of 12 precursors (halides, carbonyls and RuO₄), for each molecule of precursor, the mean absolute error was 1.57 eV (47% of the mean size) in rev-vdW-DF2, 1.59 (47%) in r²SCAN+rVV10, 1.94 (57%) in optB88-vdW and 1.76 (52%) in RPBE. Every one was too far uphill in every method, so the methods' spread doesn't show this error. VASP repeated three of them in all but RPBE, and was a further 0.05 to 0.36 eV uphill (2% to 13% of the error). In rev-vdW-DF2, 93 differences between them of over 0.3 eV (5.1 on average) were 15% off, and 95% had the right sign. So rev-vdW-DF2 missed our pass mark (0.5 eV and 15%). For 3 that burn two precursors' ligands, the mean absolute error was 5.53 eV (8.9% of the mean size) in rev-vdW-DF2, 4.46 (7.1%) in r²SCAN+rVV10, 5.67 (9.1%) in optB88-vdW and 4.88 (7.8%) in RPBE. So rev-vdW-DF2 missed our pass mark (the same).", "Against 15 barriers of small molecules on Ru, Rh, Ir and NiAl, derived from measurements (three are those of functionals that match molecular beams, one of them RPBE), the mean absolute error was 0.41 eV (46% of the mean size) in rev-vdW-DF2, 0.50 (55%) in r²SCAN+rVV10, 0.35 (39%) in optB88-vdW and 0.16 (18%) in RPBE. On average rev-vdW-DF2 put the 7 from the gas 0.56 eV (77%) too low, the 5 splittings on the surface 0.29 eV (31%) too low and the 3 recombinations 0.28 eV (22%) too high. In rev-vdW-DF2, 29 differences between them of over 0.2 eV (0.87 on average) were 58% off, and 86% had the right sign. So rev-vdW-DF2 missed our pass mark (0.2 eV and 25%, with differences under 50% off and 85% right in sign). RPBE met it. Trends between faces are barely tested. No measured case had a halogen, a precursor or a large ligand, or was on Mo or a silicide.", "Against 9 binding energies of H, O and small molecules on Ru, Rh and Ir, derived from measurements, the mean absolute error was 0.33 eV (29% of the mean size) in rev-vdW-DF2, 0.49 (43%) in r²SCAN+rVV10, 0.33 (29%) in optB88-vdW and 0.29 (25%) in RPBE. In rev-vdW-DF2, all of them were too strong. RPBE's error is mostly that of NH₃ and two alkanes, which it binds too weakly or not at all. In rev-vdW-DF2, 7 differences between them of over 0.2 eV (0.61 on average) were 25% off, and 100% had the right sign. So rev-vdW-DF2 missed our pass mark (0.2 eV and 25%, with differences under 50% off and 85% right in sign). Trends between faces are barely tested. No measured case had a halogen, a precursor or a large ligand, or was on Mo or a compound."], "this_network": {"fragments": 70, "steps": {"with a saddle": 120, "with no saddle on their lowest proposed path": 5, "with an estimated top": 5, "dropped, since a fragment of theirs falls apart by itself": 1, "left out for want of a value": 1}, "layers": 17, "left_out": ["NH3* + Cl* → NH2* + HCl*"]}, "how_steps_are_given": "Each functional's list is the reaction energy and the barrier (electronic, in eV), and log10 of the rate constant per second at 200, 300 and 400 °C. All are for the bare face, and count from reactants that lie apart, so crowding changes them. A rate is the constant times each reactant's coverage, and a landing's is for one site at its dose's pressure. The bonds and the prefactor are rev-vdW-DF2's, and the prefactor goes with the electronic barrier at 300 °C. The lists of fastest steps rank only scissions, chosen transfers and desorption, and not additions or most other reverse steps, which may be faster.", "cycle": {"simulation": "rev-vdW-DF2's at 375 °C", "outcome": "unlimited growth, with solid RuO2 favoured", "its last cycle's balance for each Ru atom, to two figures, without traces but with side reactions, which an endless supply of gas can make huge": "RuCl2(CO)3(g) + 2.8 O2(g) + 5.9 NH3(g) → Ru(s) + 0.37 CO2(g) + Cl2(g) + 2.6 CO(g) + 3.7 H2(g) + 3 N2(g) + 5.2 H2O(g)", "doubt": "For its gases to leave at 375 °C, the model's crowding has to weaken their binding: Cl2's by at least 3.0 eV. On a real face they may stay, or react in another way.", "route": "One closed route along that cycle's net flows, for one unit of Ru. Others run beside it, so its net reaction needn't be the balance. On balance this route takes up no O2 and NH3.", "net": {"reaction": "RuCl2(CO)3(g) → Ru(s) + Cl2(g) + 3 CO(g)", "electronic energy, and free energy at 200, 300 and 400 °C with each gas at 1 bar, in eV": {"rev-vdW-DF2": [3.95, 1.84, 1.44, 1.04], "r²SCAN+rVV10": [4.35, 2.24, 1.84, 1.45], "optB88-vdW": [3.96, 1.85, 1.45, 1.06], "RPBE": [3.87, 1.76, 1.36, 0.97]}, "agreement": "The functionals agree on the sign at 300 °C, where they differ by up to 0.48 eV, or 32% of its mean size.", "by_other_methods": {"about": "Enthalpy at 298 K, partly from measurement. The gases and the solid's free atoms are in each method, in Gaussians, with rev-vdW-DF2's vibrations. The atoms condense by their elements' measured enthalpies of sublimation (CRC Handbook, 2000), and a compound forms from its elements in rev-vdW-DF2. It has no spin–orbit coupling, whose lowering of a heavy atom would put deposition further downhill. No rate or simulation uses it. Against the tabulated enthalpies of 12 reductions of gaseous halides and oxides by H₂, the mean absolute error was 0.46 eV (20% of the mean size) in ωB97M-V, 0.55 (23%) in ωB97M(2) and 0.35 (15%) in CCSD(T). So ωB97M-V missed our pass mark (0.5 eV and 15%). On the 26 reactions by which the slabs' methods were checked, the mean absolute error was 0.72 eV (21% of the mean size) in ωB97M-V, 0.85 (25%) in ωB97M(2) and 0.32 (9.4%) in CCSD(T). On the 3 that burn ligands, the mean absolute error was 1.68 eV (2.7% of the mean size) in ωB97M-V, 1.68 (2.7%) in ωB97M(2) and 0.32 (2.1%) in CCSD(T) (on the 1 that gave a value). No scored case had Rh or Ir.", "enthalpy_at_25_°C_eV": {"CCSD(T)": 2.89, "ωB97M-V": 2.52, "ωB97M(2)": 3.29}}}, "doses": [{"dose": "[RuCl2(CO)3]2", "sum": "RuCl2(CO)3(g) → Ru(s) + Cl2(g) + 3 CO(g)", "steps": [{"step": "RuCl2(CO)3(g) → RuCl2(CO)3*", "rev-vdW-DF2": [-4.84, 0.0, 1.3, 2.9, 3.6], "r²SCAN+rVV10": [-5.38, 0.0, 0.2, 2.0, 3.1], "optB88-vdW": [-4.75, 0.0, 0.9, 2.5, 3.5], "RPBE": [-2.7, 0.0, 3.7, 3.7, 3.6]}, {"step": "RuCl2(CO)3* → RuCl2(CO)2* + CO*", "note": "In DFT further bonds parted beyond its top.", "rev-vdW-DF2": [-0.64, 0.2, 10.5, 10.9, 11.1], "r²SCAN+rVV10": [-0.75, 0.15, 11.0, 11.3, 11.5], "optB88-vdW": [-0.64, 0.2, 10.5, 10.9, 11.1], "RPBE": [-0.65, 0.19, 10.6, 11.0, 11.2], "bonds_at_the_saddle": "Ru–C 3.13 Å", "log10_prefactor": 12.7}, {"step": "RuCl2(CO)2* → RuCl2(CO)* + CO*", "rev-vdW-DF2": [0.32, 0.51, 8.2, 9.2, 9.8], "r²SCAN+rVV10": [0.33, 0.54, 7.9, 8.9, 9.6], "optB88-vdW": [0.36, 0.52, 8.2, 9.1, 9.8], "RPBE": [0.26, 0.52, 8.1, 9.1, 9.7], "bonds_at_the_saddle": "Ru–C 3.18 Å", "log10_prefactor": 13.7}, {"step": "RuCl2(CO)* → RuCl2* + CO*", "rev-vdW-DF2": [-0.4, 0.15, 11.1, 11.4, 11.7], "r²SCAN+rVV10": [-0.45, 0.12, 11.4, 11.7, 11.9], "optB88-vdW": [-0.48, 0.1, 11.7, 11.9, 12.1], "RPBE": [-0.68, 0.0, 12.7, 12.7, 12.8], "bonds_at_the_saddle": "Ru–C 2.41 Å", "log10_prefactor": 12.7}, {"step": "RuCl2* → RuCl* + Cl*", "rev-vdW-DF2": [-0.32, 0.3, 9.5, 10.0, 10.4], "r²SCAN+rVV10": [-0.29, 0.32, 9.3, 9.9, 10.3], "optB88-vdW": [-0.29, 0.33, 9.2, 9.8, 10.2], "RPBE": [-0.48, 0.38, 8.6, 9.3, 9.8], "bonds_at_the_saddle": "Ru–Cl 3.02 Å", "log10_prefactor": 12.7}, {"step": "RuCl* → Ru* + Cl*", "rev-vdW-DF2": [-0.14, 0.43, 7.8, 8.6, 9.1], "r²SCAN+rVV10": [-0.18, 0.39, 8.2, 8.9, 9.4], "optB88-vdW": [-0.07, 0.47, 7.3, 8.2, 8.8], "RPBE": [0.21, 0.77, 4.1, 5.5, 6.5], "bonds_at_the_saddle": "Ru–Cl 2.69 Å", "log10_prefactor": 12.3}, {"step": "CO* → CO(g)", "times": "3", "rev-vdW-DF2": [2.03, 2.03, -5.3, -1.7, 0.8], "r²SCAN+rVV10": [2.22, 2.22, -7.3, -3.4, -0.6], "optB88-vdW": [1.99, 1.99, -4.8, -1.3, 1.1], "RPBE": [1.65, 1.65, -1.2, 1.7, 3.7], "log10_prefactor": 16.2}, {"step": "2 Cl* → Cl2(g)", "note": "No minimum was found for Cl2*, whose pieces stand for it.", "rev-vdW-DF2": [5.22, 5.22, -38.9, -29.4, -22.7], "r²SCAN+rVV10": [5.78, 5.78, -44.9, -34.3, -26.9], "optB88-vdW": [5.14, 5.14, -38.1, -28.7, -22.1], "RPBE": [4.19, 4.19, -28.0, -20.4, -15.0], "log10_prefactor": 16.5}, {"step": "Ru* → Ru(s)", "reaction_energy_eV": {"rev-vdW-DF2": -1.34, "r²SCAN+rVV10": -1.37, "optB88-vdW": -1.26, "RPBE": -1.24}}]}]}, "competing_reactions": {"fastest_steps_of_each_reactant_and_ligand": {"RuCl2(CO)3*": [{"step": "RuCl2(CO)3* → RuCl(CO)3* + Cl*", "note": "In DFT further bonds parted beyond its top.", "rev-vdW-DF2": [-0.9, 0.03, 12.0, 12.1, 12.1], "r²SCAN+rVV10": [-1.03, 0.02, 12.1, 12.1, 12.1], "optB88-vdW": [-0.8, 0.03, 12.0, 12.0, 12.1], "RPBE": [-0.64, 0.01, 12.2, 12.2, 12.2], "bonds_at_the_saddle": "Ru–Cl 3.18 Å", "log10_prefactor": 12.3}, {"step": "RuCl2(CO)3* → RuCl2(CO)2* + CO*", "values": "as above"}, {"step": "RuCl2(CO)3* + H* → RuCl(CO)3* + HCl*", "note": "Its top isn't a converged saddle, but is held where a learned potential's was.", "rev-vdW-DF2": [1.11, -5.7, -2.4, -0.1], "r²SCAN+rVV10": [1.15, 1.88, -7.4, -3.8, -1.3], "optB88-vdW": [1.13, 1.66, -5.0, -1.8, 0.4], "RPBE": [1.14, 1.49, -3.2, -0.3, 1.7], "log10_prefactor": 12.8}, {"step": "RuCl2(CO)3* → RuCl2(CO)3(g)", "rev-vdW-DF2": [4.84, 4.84, -33.4, -24.5, -18.3], "r²SCAN+rVV10": [5.38, 5.38, -39.2, -29.3, -22.4], "optB88-vdW": [4.75, 4.75, -32.5, -23.7, -17.6], "RPBE": [2.7, 2.7, -10.6, -5.7, -2.3], "log10_prefactor": 18.0}], "O2*": [{"step": "O2* → 2 O*", "note": "Its lowest proposed path had no saddle. Any further barrier is the height of a pose on that path over the lowest one.", "rev-vdW-DF2": [-5.12, 0.0, 13.0, 13.1, 13.1], "r²SCAN+rVV10": [-5.59, 0.0, 13.0, 13.1, 13.1], "optB88-vdW": [-5.11, 0.0, 13.0, 13.1, 13.1], "RPBE": [-4.73, 0.0, 13.0, 13.1, 13.1], "log10_prefactor": 13.1}, {"step": "O2* → O2(g)", "rev-vdW-DF2": [1.0, 1.0, 5.8, 7.5, 8.7], "r²SCAN+rVV10": [0.82, 0.82, 7.7, 9.1, 10.1], "optB88-vdW": [1.02, 1.02, 5.5, 7.3, 8.5], "RPBE": [0.36, 0.36, 12.6, 13.1, 13.1], "log10_prefactor": 16.3}], "NH3*": [{"step": "NH3* → NH3(g)", "rev-vdW-DF2": [1.19, 1.19, 3.7, 5.6, 7.0], "r²SCAN+rVV10": [1.3, 1.3, 2.4, 4.6, 6.1], "optB88-vdW": [1.17, 1.17, 3.9, 5.8, 7.2], "RPBE": [0.64, 0.64, 9.5, 10.4, 11.1], "log10_prefactor": 16.1}, {"step": "NH3* + O* → NH2* + OH*", "rev-vdW-DF2": [0.55, 1.15, 1.0, 3.0, 4.4], "r²SCAN+rVV10": [0.57, 1.22, 0.3, 2.4, 3.9], "optB88-vdW": [0.58, 1.14, 1.1, 3.1, 4.5], "RPBE": [0.66, 1.13, 1.2, 3.2, 4.6], "bonds_at_the_saddle": "N–H 2.07 Å, H–O 0.99 Å", "log10_prefactor": 13.1}, {"step": "NH3* → NH2* + H*", "rev-vdW-DF2": [-0.18, 1.21, 1.0, 3.0, 4.4], "r²SCAN+rVV10": [-0.24, 1.24, 0.7, 2.8, 4.2], "optB88-vdW": [-0.12, 1.27, 0.4, 2.5, 3.9], "RPBE": [-0.01, 1.36, -0.6, 1.7, 3.2], "bonds_at_the_saddle": "N–H 1.42 Å", "log10_prefactor": 13.7}], "CO*": [{"step": "CO* → CO(g)", "values": "as above"}, {"step": "CO* → C* + O*", "rev-vdW-DF2": [-0.25, 2.03, -8.7, -5.1, -2.5], "r²SCAN+rVV10": [-0.44, 2.07, -9.1, -5.4, -2.8], "optB88-vdW": [-0.18, 2.13, -9.8, -5.9, -3.2], "RPBE": [0.21, 2.42, -12.9, -8.5, -5.4], "bonds_at_the_saddle": "C–O 1.77 Å", "log10_prefactor": 12.8}]}, "the_precursor_alone": {"about": "One dose and purge of the precursor on the clean face at 400 °C, in rev-vdW-DF2's simulation.", "gases_given_off_less_taken_up_per_nm2": {"CO(g)": 67, "RuCl2(CO)3(g)": -22, "Cl2(g)": 18, "[RuCl2(CO)3]2(g)": -0.29, "RuCl3(g)": 0.028}, "left_on_each_nm2": {"Cl*": 7.8}, "doubt": "For its gases to leave at 400 °C, the model's crowding has to weaken their binding: Cl2's by at least 2.9 eV. On a real face they may stay, or react in another way.", "one_of_its_routes": "RuCl2(CO)3(g) → Ru(s) + Cl2(g) + 3 CO(g)", "steps": [{"step": "RuCl2(CO)3(g) → RuCl2(CO)3*", "values": "as above"}, {"step": "RuCl2(CO)3* → RuCl2(CO)2* + CO*", "values": "as above"}, {"step": "RuCl2(CO)2* → RuCl2(CO)* + CO*", "values": "as above"}, {"step": "RuCl2(CO)* → RuCl2* + CO*", "values": "as above"}, {"step": "RuCl2* → RuCl* + Cl*", "values": "as above"}, {"step": "RuCl* → Ru* + Cl*", "values": "as above"}, {"step": "CO* → CO(g)", "times": "3", "values": "as above"}, {"step": "2 Cl* → Cl2(g)", "values": "as above"}, {"step": "Ru* → Ru(s)", "values": "as above"}]}, "by_thermodynamics": {"about": "Each reactant's most favourable overall reaction by itself or with the film, whatever its rate, among the calculated solids and this network's gases, by rev-vdW-DF2's free energy at 300 °C.", "[RuCl2(CO)3]2": {"reaction": "[RuCl2(CO)3]2(g) → 2 Ru(s) + 3 C(s) + 3 CO2(g) + 2 Cl2(g)", "electronic energy, and free energy at 200, 300 and 400 °C with each gas at 1 bar, in eV": {"rev-vdW-DF2": [2.17, -0.09, -0.54, -0.97], "r²SCAN+rVV10": [2.83, 0.57, 0.13, -0.3], "optB88-vdW": [2.59, 0.33, -0.11, -0.54], "RPBE": [2.49, 0.23, -0.21, -0.65]}, "agreement": "The functionals disagree on the sign at 300 °C, where they differ by up to 0.67 eV, or 271% of its mean size."}, "O2": {"reaction": "Ru(s) + O2(g) → RuO2(s)", "electronic energy, and free energy at 200, 300 and 400 °C with each gas at 1 bar, in eV": {"rev-vdW-DF2": [-3.52, -2.56, -2.37, -2.18], "r²SCAN+rVV10": [-3.73, -2.77, -2.58, -2.4], "optB88-vdW": [-3.79, -2.83, -2.64, -2.45], "RPBE": [-2.5, -1.54, -1.35, -1.16]}, "agreement": "The functionals agree on the sign at 300 °C, where they differ by up to 1.29 eV, or 58% of its mean size."}, "NH3": {"reaction": "NH3(g) → 3/2 H2(g) + 1/2 N2(g)", "electronic energy, and free energy at 200, 300 and 400 °C with each gas at 1 bar, in eV": {"rev-vdW-DF2": [0.84, -0.01, -0.12, -0.24], "r²SCAN+rVV10": [0.99, 0.14, 0.03, -0.09], "optB88-vdW": [0.77, -0.08, -0.19, -0.31], "RPBE": [0.8, -0.05, -0.16, -0.28]}, "agreement": "The functionals disagree on the sign at 300 °C, where they differ by up to 0.22 eV, or 176% of its mean size."}}, "decomposition_in_the_gas": {"method": "Single points in Gaussian bases in our DFT code, on PBE0-D3(BJ) structures, for the single steps that a search with the learned potential OrbMol-v2 found likeliest. Saddles have transition-state theory's rates, and bonds that break without one a ceiling, from rejoining at every collision. The rates are for 10 Pa of the vapour in 100 Pa of N2, and are forward ones alone, so less is lost where the products rejoin. Surfaces, chains and routes of several steps aren't counted, and can be far faster. Against 5 measured rates of silanes' and aluminium alkyls' eliminations at high pressure, the rates were off by a mean factor of 18.1 in ωB97M-V, 19.8 in PBE0-D3(BJ) and 86.0 in r²SCAN-D4. As free-energy barriers, in ωB97M-V, 8 differences between them of over 0.2 eV (0.68 on average) were 29% off, and 100% had the right sign. So ωB97M-V missed our pass mark (tenfold, with differences under 50% off and 85% right in sign). No transition metal's rate was checked, nor the slowing at low pressure. These rates aren't in the simulation.", "[RuCl2(CO)3]2": {"fastest_at_400_°C": "Ru2Cl4(CO)6 → Ru2Cl4(CO)5 + CO", "doubts": ["Some of these results are doubtful; see the notes after them."], "log10 of a ceiling on the calculated channels' forward rate per second at 200, 300 and 400 °C": {"ωB97M-V": [6.9, 6.8, 6.8], "PBE0-D3(BJ)": [6.9, 6.8, 6.4], "r²SCAN-D4": [6.8, 6.8, 6.2], "ωB97M(2)": [6.9, 6.8, 6.8], "CCSD(T)": [6.9, 6.8, 6.8]}, "note": "The rate also counts the bridged molecule's own channels, which fade as it splits, so it can fall with temperature.", "notes_on_the_results": {"doubts": ["The splitting of Ru2Cl4(CO)6 isn't counted as decomposition. In ωB97M-V, under 0.1% of the formula units in 10 Pa are single RuCl2(CO)3 at 100 °C, and 6.03% at 400 °C. The total lacks their reactions with each other, and the oligomers' own channels, but for a neutral ligand's loss."]}}, "O2": {"fastest_at_400_°C": "O2 → 2 O", "log10 of a ceiling on the calculated channels' forward rate per second at 200, 300 and 400 °C": {"ωB97M-V": [-48.3, -38.7, -32.0], "PBE0-D3(BJ)": [-49.1, -39.4, -32.5], "r²SCAN-D4": [-51.4, -41.2, -34.1], "ωB97M(2)": [-47.9, -38.4, -31.7], "CCSD(T)": [-45.8, -36.6, -30.2]}}, "NH3": {"fastest_at_400_°C": "NH3 → NH2 + H", "log10 of a ceiling on the calculated channels' forward rate per second at 200, 300 and 400 °C": {"ωB97M-V": [-38.2, -29.6, -23.6], "PBE0-D3(BJ)": [-36.8, -28.6, -22.7], "r²SCAN-D4": [-36.3, -28.1, -22.3], "ωB97M(2)": [-38.4, -29.8, -23.8], "CCSD(T)": [-37.9, -29.4, -23.5]}}}}, "simulated_growth": {"about": "Simulated every 25 °C. Growth is the metal's atoms a nm² in the last cycle, and counts from 0.15. It's unlimited, as in chemical vapour deposition, if it's over 30 or if a dose of the precursor by itself still deposits over a quarter as much after 200 to 1,900 s of it, on the shared steps, which lack any traps or routes that this cycle's add. That deposit may then still be changing, by tenfold or more. What one reactant deposits otherwise is named at about that share, and etching is a net loss of the metal. Such rates assume an endless supply of gas. Self-limited growth needn't be saturated, since the cycle may clear the residues that stop a reactant by itself. A window is where growth is self-limited, the metal's share of the deposit is within 9 at.% of the film's, the precursor doesn't go on depositing with its residues, and no foreign solid is named. One is named only if it's favoured at the end of every dose (in unlimited growth, of the precursor's), among the elements and the incomplete set of compounds, nearly all binary, that were calculated. The face also has to hold over one atom a nm² of each of its foreign elements, even if only in whole ligands, so a solid may be favoured within a window too. Of several, the one that gains most for each of its atoms is named, though another may be more stable. All four functionals put every checked deposition from a halide, a carbonyl or RuO4 too far uphill, by about half of its enthalpy's mean size, so a lack of growth, or etching, may be false even where they agree.", "doubt": "The precursor's carbon has no sink in the model's main runs, so any that stays shuts the face, and limits the growth by assumption. A lack of deposition by the precursor alone, or a window's upper end, is therefore no sign that it's stable. In the other limit, if its carbon can also become graphite with no barrier, which may be too easy, the precursor alone first goes on depositing at 300 °C in rev-vdW-DF2. Only bare C atoms and chains become graphite, so any other fragments can jam the face, and delay that by over 100 K. RuCl3 (which is assumed to be as volatile as RuI3) or RuO2 leaves as fast as its vapour pressure in the model allows at 425 to 475 °C in rev-vdW-DF2; 375 to 550 °C in r²SCAN+rVV10; 425 to 525 °C in optB88-vdW; 500 °C in RPBE. That rate is an upper bound, and the pressure can be several powers of ten off, so any etching, onset or end of growth there is unsure. Up to 400 °C the film is etched as RuO4 in only some functionals (350 to 400 °C in RPBE), so that may be their error.", "rev-vdW-DF2": {"outcomes": {"50 to 350 °C": "no growth of Ru, with solid RuO2 favoured", "375 to 400 °C": "unlimited growth, with solid RuO2 favoured", "425 to 650 °C": "unlimited growth"}, "°C": [100, 150, 200, 250, 300, 350, 400], "Ru in a cycle": [0, 0, 0, 0, 0, 0.027, 2.2], "Ru from the precursor alone, with no sink for its carbon": [0, 0, 0, 0.019, 0.3, 2.7, 18], "Ru from the precursor alone, if its residues can form solids, and its carbon graphite, with no barrier": [0, 0, 0, 0.019, 0.3, 2.7, 18], "C left in broken ligands by its first dose": [0, 0, 0, 0, 0, 0, 0], "at_350_°C_where_the_cycles_give_no_growth": {"left_on_each_nm2": {"O*": 14, "N*": 7.6}, "most_limiting_step": "2 N* → N2*, in the dose and purge of NH3. Its barrier on the bare face is 3.12 eV. Made ten times faster both ways, it raises the growth a few cycles later from 0.027 to 0.56, the most of 25 tried that pile up no residue. Over the last 20 of 200 more cycles the mean growth is 0.56 with that haste, and 0.027 without."}}, "r²SCAN+rVV10": {"outcomes": {"50 to 400 °C": "no growth of Ru, with solid RuO2 favoured", "425 to 475 °C": "unlimited growth, with solid RuO2 favoured", "500 to 650 °C": "unlimited growth"}, "°C": [100, 150, 200, 250, 300, 350, 400], "Ru in a cycle": [0, 0, 0, 0, 0, 0, 0.047], "Ru from the precursor alone, with no sink for its carbon": [0, 0, 0, 0, 0.011, 0.17, 1.4], "Ru from the precursor alone, if its residues can form solids, and its carbon graphite, with no barrier": [0, 0, 0, 0, 0.011, 0.17, 1.4], "C left in broken ligands by its first dose": [0, 0, 0, 0, 0, 0, 0], "at_400_°C_where_the_cycles_give_no_growth": {"left_on_each_nm2": {"O*": 14, "N*": 7.5}, "most_limiting_step": "2 N* → N2*, in the dose and purge of NH3. Its barrier on the bare face is 3.36 eV. Made ten times faster both ways, it raises the growth a few cycles later from 0.047 to 0.62, the most of 25 tried that pile up no residue. Over the last 20 of 200 more cycles the mean growth is 0.62 with that haste, and 0.047 without."}}, "optB88-vdW": {"outcomes": {"50 to 350 °C": "no growth of Ru, with solid RuO2 favoured", "375 to 475 °C": "unlimited growth, with solid RuO2 favoured", "500 to 650 °C": "unlimited growth"}, "°C": [100, 150, 200, 250, 300, 350, 400], "Ru in a cycle": [0, 0, 0, 0, 0, 0, 1.1], "Ru from the precursor alone, with no sink for its carbon": [0, 0, 0, 0.0072, 0.14, 1.5, 12], "Ru from the precursor alone, if its residues can form solids, and its carbon graphite, with no barrier": [0, 0, 0, 0.0072, 0.14, 1.5, 12], "C left in broken ligands by its first dose": [0, 0, 0, 0, 0, 0, 0], "at_350_°C_where_the_cycles_give_no_growth": {"left_on_each_nm2": {"O*": 14, "N*": 7.6}, "most_limiting_step": "2 N* → N2*, in the dose and purge of NH3. Its barrier on the bare face is 3.12 eV. Made ten times faster both ways, it raises the growth a few cycles later from 7.5e-05 to 0.32, the most of 39 tried that pile up no residue. Over the last 20 of 200 more cycles the mean growth is 0.32 with that haste, and 7.5e-05 without."}}, "RPBE": {"outcomes": {"50 to 300 °C": "no growth of Ru, with solid RuO2 favoured", "325 to 650 °C": "etching"}, "°C": [100, 150, 200, 250, 300, 350, 400], "Ru in a cycle": [0, 0, 0, 0, -0.012, -1.0, -0.95], "Ru from the precursor alone, with no sink for its carbon": [0, 0, 0, 0, 0.038, 0.3, 1.9], "Ru from the precursor alone, if its residues can form solids, and its carbon graphite, with no barrier": [0, 0, 0, 0, 0.038, 0.3, 1.9], "C left in broken ligands by its first dose": [0, 0, 0, 0, 0, 0, 0], "at_300_°C_where_the_cycles_give_no_growth": {"left_on_each_nm2": {"O*": 14, "N*": 6.0}}}, "rev-vdW-DF2, if every adsorbate crowds every other": {"50 to 500 °C": "no growth of Ru, with solid RuO2 favoured", "525 to 650 °C": "unlimited growth"}, "rev-vdW-DF2, if a metal atom can join or leave the film with one halogen, as at a kink": {"50 to 350 °C": "no growth of Ru, with solid RuO2 favoured", "375 to 400 °C": "unlimited growth, with solid RuO2 favoured", "425 to 650 °C": "unlimited growth"}}, "one_simulated_cycle": {"about": "Cycle 5 of rev-vdW-DF2's simulation at 375 °C, on each nm². Only the largest amounts are given.", "doses": [{"dose": "[RuCl2(CO)3]2", "gases_given_off_less_taken_up": {"CO(g)": 1.5, "RuCl2(CO)3(g)": -0.57, "Cl2(g)": 0.31, "CO2(g)": 0.21, "N2(g)": 0.13}, "left_after_its_purge": {"O*": 12, "N*": 7.1, "Cl*": 0.52}}, {"dose": "O2", "gases_given_off_less_taken_up": {"O2(g)": -1.6, "Cl2(g)": 0.26, "N2(g)": 0.13}, "left_after_its_purge": {"O*": 16, "N*": 6.8}}, {"dose": "NH3", "gases_given_off_less_taken_up": {"NH3(g)": -3.4, "H2O(g)": 3.0, "H2(g)": 2.1, "N2(g)": 1.4}, "left_after_its_purge": {"O*": 13, "N*": 7.3}}]}, "simulated_window_up_to_400_°C": {"rev-vdW-DF2": "none", "r²SCAN+rVV10": "none", "optB88-vdW": "none", "RPBE": "none", "agreement": "No functional has one.", "rev-vdW-DF2, if every adsorbate crowds every other": "none", "rev-vdW-DF2, if the steps whose tops weren't found have no barrier": "none", "rev-vdW-DF2, if a metal atom can join or leave the film with one halogen, as at a kink": "none"}}